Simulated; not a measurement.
{"formula": "RbAg5F8", "space_group": "C2/m", "property": "plasma frequency and Fermi velocity", "method": {"name": "r²SCAN", "program": "The DFT code and BoltzTraP2 26.3.1", "known_error": "In our tests on 28 metals, its plasma frequencies missed the measured ones by 13% in the median and were mostly too high, most of all in the magnets Fe and FeSn, at 1.7 and 2.6 times the measured."}, "notes": ["BoltzTraP2 interpolated the bands from 770 irreducible k-points. The sums over the Fermi surface are at 300 K, without spin–orbit coupling. The plasma frequency is Drude's, unscreened. All electrons are taken to have one mean free path λ, which isn't calculated. Correlations that make electrons heavier are left out.", "These are the figures of the magnetic order that is given, and can change much with that order.", "The remaining notes are on the crystal's structure and ground state.", "Without a U, r²SCAN can turn an insulating oxide or halide with moments into a metal.", "r²SCAN can give a metal moments that are too large, or that the real one lacks, and can choose the wrong order."], "caution": "Some of these results are doubtful; see the notes after them.", "values": {"plasma_frequency_eV": 0.61, "rms_fermi_velocity_1e5_m_per_s": 0.73, "resistivity_times_mean_free_path_1e-16_ohm_m2": 117, "lowest_plasma_frequency_eV": 0.1, "highest_plasma_frequency_eV": 1.01, "resistivity_times_mean_free_path_along_best_axis_1e-16_ohm_m2": 43.7, "resistivity_times_mean_free_path_along_worst_axis_1e-16_ohm_m2": null, "spin_polarisation_of_current_percent": -100}, "structure": {"cell": {"a": 14.942, "b": 3.555, "c": 8.613, "beta": 110.06}, "sites": [["Rb", "2a", 0, 0, 0], ["Ag", "2d", 0, 0.5, 0.5], ["Ag", "4i", 0.1503, 0, 0.4352], ["Ag", "4i", 0.1997, 0, 0.8265], ["F", "4i", 0.0514, 0, 0.6772], ["F", "4i", 0.3033, 0, 0.3757], ["F", "4i", 0.3382, 0, 0.0152], ["F", "4i", 0.3965, 0, 0.7235]], "relaxed_in": "r²SCAN", "starting_structure": "a calculated one from the Alexandria database"}, "ground_state": {"method": "r²SCAN", "program": "dft", "energy_above_hull_meV_per_atom": 59, "magnetic_order": "ferromagnetic", "kind_of_order_is_decided_in_this_method": false}, "notes_on_the_results": {"notes": ["The plasma frequency is 1.01 eV along b, 0.28 at 28° from the normal to the ab plane and 0.10 at 4° from [10−1], with a root mean square of 0.61.", "The resistivity times λ is 43.7 × 10⁻¹⁶ Ω m² along b, 419 at 28° from [101] and 2200 at 4° from [10−1], with a harmonic mean of 117. A product of over 999 isn't given as a value, since it is only rough, and the k-mesh's noise can make it far too low.", "The mean plasma frequency is 0.00 eV for the majority spin and 0.61 eV for the minority spin, which add in squares. In these sums the two spins have 0.00 and 0.41 states per eV and atom. With one relaxation time, the current's spin polarisation is 100%, in favour of the minority spin.", "A plasma frequency under 0.2 eV may be mostly the k-mesh's noise.", "Its free electrons move almost only along one direction. Such a metal often opens a gap by a Peierls distortion, which needs a larger cell or less symmetry than the relaxation allows.", "The remaining notes are on the crystal's structure and ground state.", "The magnetic order is undecided, since the lowest states are too close to rank with confidence.", "The ground state's Fermi level lies about 0.3 eV below a gap of about 1.4 eV, with 2 holes between them for every 14 atoms."]}, "run_times": {"this_property": ["r²SCAN single point with band energies, 6 runs (14 atoms, 450 k-points, spin-polarised): from 30 s (bands at 320 k-points) to 82 s (bands at 385 k-points) on 16 vCPUs, summing to 5.5 min.", "BoltzTraP2, band interpolation and Boltzmann transport, 3 runs (14 atoms, 8 bands): from 3 s (111 irreducible k-points) to 6 s (770 irreducible k-points) on 4 vCPUs (AMD EPYC), summing to 12 s.", "Together these used 88 vCPU-minutes."]}}